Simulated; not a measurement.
{"formula": "PuHCl5", "space_group": "C2/c", "property": "magnetic ground state among collinear orders", "method": {"name": "r²SCAN+rVV10", "program": "dft", "known_error": "On compounds of Ce, Yb and the actinides in our tests, it told rightly whether a magnet has a net moment or is an antiferromagnet in 29 of 41, and gave moments to 30 of 43 that have no magnetic order."}, "notes": ["The moments are spins alone, and a site's is that within a sphere whose radius is about 0.4 of its atom's shortest bond.", "A label such as Cl1 counts that element's sites, in the structure's order.", "The values with spin–orbit coupling rest on a further run, with no atom moved and the spins started along c. All the others leave it out. A small change in an actinide's spin doesn't show that the coupling matters little.", "A partly filled 5f shell has several states in r²SCAN, and a calculation can end in one that is up to 0.1 eV per atom above the lowest, with another gap and another ranking of the magnetic orders.", "The moments on plutonium are the spins alone, without the orbital moment, which opposes the spin and is usually as large or larger. The real moments on plutonium, and their order, may be quite different, or they may vanish.", "r²SCAN puts the filled 5f levels of plutonium too high and the empty ones too low, so the real gap may be much wider than r²SCAN's, as it was by 1.5 to 2 eV in our tests of three dioxides."], "caution": "Some of these results are doubtful; see the notes after them.", "values": {"magnetic_order": "ferromagnetic", "kind_of_order_is_decided_in_this_method": false, "net_moment_μB_per_formula_unit": 4.0, "magnetisation_T": 0.26, "site_moments_μB": {"Pu": 3.88, "Cl1": -0.03, "Cl3": -0.08}, "with_spin_orbit": {"sizes_of_spin_moments_μB": {"Pu": 3.67}, "net_spin_moment_μB_per_formula_unit": 3.85}, "without_it_on_the_same_k_points": {"sizes_of_spin_moments_μB": {"Pu": 3.88}, "net_spin_moment_μB_per_formula_unit": 4.0}, "list_of_orders": [{"order": "spins opposed in none of the Pu–Pu pairs at 4.90 Å, all at 6.59 Å and half at 6.74 Å", "energy_meV_per_magnetic_atom": -0.1}, {"order": "parallel spins", "energy_meV_per_magnetic_atom": 0}, {"order": "spins opposed in none of the Pu–Pu pairs at 4.90 Å, none at 6.59 Å and all at 6.74 Å", "energy_meV_per_magnetic_atom": 0.9}, {"order": "spins opposed in half of the Pu–Pu pairs at 4.90 Å, half at 6.59 Å and 1/4 at 6.74 Å", "energy_meV_per_magnetic_atom": 3.2}, {"order": "spins opposed in all of the Pu–Pu pairs at 4.90 Å, none at 6.59 Å and none at 6.74 Å", "energy_meV_per_magnetic_atom": 6.4}]}, "structure": {"cell": {"a": 12.524, "b": 6.59, "c": 9.803, "beta": 117.77}, "sites": [["Pu", "4a", 0, 0, 0], ["H", "4e", 0, 0.3355, 0.25], ["Cl", "4e", 0, 0.8326, 0.25], ["Cl", "8f", 0.0873, 0.3311, 0.4266], ["Cl", "8f", 0.2069, 0.1359, 0.1594]], "relaxed_in": "r²SCAN+rVV10", "starting_structure": "a calculated one from the Alexandria database"}, "ground_state": {"method": "r²SCAN+rVV10", "program": "dft", "energy_above_hull_meV_per_atom": 81}, "notes_on_the_results": {"notes": ["By their coarse meshes of k-points, the list's energies can be several meV off.", "The magnetic order is undecided, since the lowest states are too close to rank with confidence. One of them has opposed spins and no net moment, and the values are for another.", "This is the lowest state found from 15 collinear starts. The list's distances and energies, per Pu, are from rougher runs with fewer k-points, on the structure relaxed from parallel spins. With the full k-points, and relaxed only where that promised a gain, the best other state lies 0.5 meV per Pu higher. The gap depends on the order: in r²SCAN+rVV10 and on the same k-points, another state, with opposed spins and no net moment, has a gap that is 0.10 eV wider. In the rougher runs, an opposed order at +0.9 meV per Pu has a gap in r²SCAN+rVV10 that is 0.15 eV wider than parallel spins'. The list leaves out further states, from +3.3 up."]}}